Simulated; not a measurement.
{"formula": "Ca2ZnN2", "space_group": "I4/mmm", "property": "point defect", "of": {"defect": "interstitial N"}, "method": {"name": "HSE06 supercell at one k-point, with the atoms held where r²SCAN left them after a search in PBEsol, and corrected for its size", "program": "VASP 6.6.1, with our DFT code for the band gap and the permittivities, and pydefect 0.10.1 for the correction", "known_error": "This sort of defect wasn't checked systematically, but donors' levels deeper than 0.1 eV were 0.3 eV from measured ones on average, and anion vacancies' 0.5 eV."}, "notes": ["Charges from +1 to −3 were calculated, in a supercell of 60 atoms whose images lie 10.1 Å apart. There, at one mean-value k-point, away from Γ, VASP relaxed 18 defect structures with PBEsol, and then, with r²SCAN, the best at each charge that the defect held. A relaxation stops, often at its first step in the second functional, once it is predicted to gain under 4 meV more in the first or 8 meV in the second, and that gain is counted. One that runs out of steps may have up to 50 meV left. The size correction (after Kumagai and Oba) uses a static permittivity of 14.0 to 14.1 by axis.", "Each charge's spin was chosen at a k-point that splits degenerate levels, and in PBEsol unless another came close there, so a higher one may be the true one. Only its likeliest places were calculated, so a lower one may have been missed. Only the nearest neighbours are listed, so longer bonds may be left out."], "caution": "Some of these results are doubtful; see the notes after them.", "structure": {"cell": {"a": 3.571, "c": 12.503}, "sites": [["Ca", "4e", 0, 0, 0.3369], ["Zn", "2a", 0, 0, 0], ["N", "4e", 0, 0, 0.1456]], "relaxed_in": "r²SCAN", "starting_structure": "a measured one from the Crystallography Open Database"}, "values": {"host_band_gap_eV": 1.65, "stable_charges": [1, 0, -1], "transition_levels": [{"charges": "+1/0", "above_valence_band_eV": 0.5, "below_conduction_band_eV": 1.15}, {"charges": "0/-1", "above_valence_band_eV": 1.11, "below_conduction_band_eV": 0.53}]}, "ground_state": {"method": "r²SCAN", "program": "our DFT code", "energy_above_hull_meV_per_atom": 0, "magnetic_order": "none"}, "notes_on_the_results": {"notes": ["VASP then ran HSE06 on five of the defect's structures and on the perfect cell, with the atoms held. Those are the states that were stable in r²SCAN or might become so, and the hybrid hasn't tested any other charge. The valence-band top is the perfect cell's highest level, moved by r²SCAN's step from its k-point to the true top, and the gap of 1.6 eV is HSE06's by our DFT code.", "As the Fermi level rises through the gap, the defect's charge goes from +1 to 0, then −1. (+1/0) lies 0.50 eV above the valence-band top and 1.15 eV below the conduction-band bottom. (0/−1) lies 1.11 eV above the valence-band top and 0.53 eV below the conduction-band bottom.", "Counting from the valence-band top, the study from r²SCAN's energies, in the same gap, has (+1/0) at 0.42 eV; (0/−1) at 1.04 eV.", "At a charge of −1, it has 1 N at 1.31 Å, and one N atom has moved 0.8 Å away from it. At a charge of 0, with one unpaired electron and 76% of the atoms' spin on two N, it has 1 N at 1.27 Å, and one N atom has moved 0.7 Å away from it. At a charge of +1, it has 1 N at 1.25 Å.", "At a charge of +1, HSE06 leaves a force of 1.2 eV/Å, net of any in the perfect cell, on an atom, so that state might gain up to some tenths of an eV by relaxing.", "The remaining notes are on the crystal's structure and ground state.", "At its size, the gap in r²SCAN is typically 20 to 40% too narrow, by our tests, and can be under half the real one."]}, "run_times": {"this_property": ["Our DFT code, r²SCAN single point (5 atoms, 147 k-points): 5 s on 4 vCPUs (AMD EPYC).", "Our DFT code, HSE06 single point with band energies (5 atoms, 243 k-points, bands at 4 k-points): 34 s on 16 vCPUs (AMD EPYC).", "Our DFT code, r²SCAN single point with band energies (5 atoms, 243 k-points, bands at 4 k-points): 5 s on 4 vCPUs (AMD EPYC).", "Our DFT code, r²SCAN DFPT Γ-point phonons, permittivity and Born charges with their ground state (5 atoms, 288 k-points, further k-points of its own for the field's response): 30 s on 4 vCPUs (Intel Xeon 6975P-C).", "pydefect, finite-size charge corrections, 27 runs: 2 to 3 s each on 4 vCPUs, summing to 62 s.", "Its runs, timed or not, include those on the perfect crystal, and the semilocal search for the defect's structures."]}}